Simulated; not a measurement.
{"formula": "PbFe2V2O8F2", "space_group": "C2/m", "property": "band gap", "method": {"name": "HSE06, without phonons or spin–orbit coupling, but for the values that name the coupling", "program": "dft", "known_error": "In our tests on 44 magnetic insulators of 3d metals, HSE06 missed the measured gap, mostly an edge of absorption, by 0.7 eV on average, and was usually too wide."}, "notes": ["Whether the gap is direct is judged in the zone of the magnetic cell, which is twice as large as the crystal's primitive cell and folds its bands.", "Excitations within a partly filled d shell can absorb light far below this gap.", "That is with the moments along c, and is only an estimate, since a magnet's band edges may be other states in the two methods.", "The remaining notes are on the crystal's structure and ground state.", "r²SCAN+U can choose the wrong magnetic order, or give one to a crystal that really has none."], "structure": {"cell": {"a": 9.14, "b": 6.14, "c": 7.779, "beta": 113.58}, "sites": [["Pb", "2a", 0, 0, 0], ["Fe", "4f", 0.25, 0.25, 0.5], ["V", "4i", 0.4314, 0, 0.2354], ["O", "4i", 0.2934, 0, 0.0228], ["O", "4i", 0.3275, 0, 0.3889], ["O", "8j", 0.0496, 0.2708, 0.2681], ["F", "4i", 0.165, 0, 0.5892]], "relaxed_in": "r²SCAN+U (U = 2.5 eV on Fe and 1 eV on V)", "starting_structure": "a calculated one from the Materials Project"}, "values": {"band_gap_eV": 3.13, "gap_type": "direct", "least_direct_gap_eV": 3.13, "band_gap_with_spin_orbit_eV": 3.11, "sizes_of_the_largest_moments_within_atomic_spheres_μB": {"Fe": 4.06}}, "ground_state": {"method": "r²SCAN+U", "program": "dft", "energy_above_hull_meV_per_atom": 22, "band_gap_eV": 2.26, "band_gap_with_spin_orbit_eV": 2.24, "magnetic_order": "antiferromagnetic"}, "notes_on_the_results": {"notes": ["The gap with spin–orbit coupling is HSE06's, less the 0.02 eV that the coupling takes from the gap in r²SCAN+U on this structure."]}, "run_times": {"this_property": ["HSE06 single point with band energies (30 atoms, 30 k-points, bands at 4 k-points, spin-polarised): 3.1 min on 16 vCPUs (Intel Xeon)."]}}